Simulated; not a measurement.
{"formula": "LaRu3Ga2", "space_group": "P6/mmm", "property": "orbital make-up of the electronic states", "method": {"name": "r²SCAN, with Löwdin's projections of the states", "program": "our DFT code", "known_error": "In our tests on 61 crystals, our DFT code and VASP agreed within 0.05 eV on a centre and 1 point on a share nine times in ten, but another choice of orbitals often changes a share by 10 to 60% of itself, and typically moves a centre by 0.1 eV, or by 0.3 for an early metal's d and 0.7 for a metal's p."}, "notes": ["Our DFT code projects the states on free atoms' orbitals, made orthogonal by Löwdin's method, and our own script averages over energy, so counts and shares are approximate.", "A shell's centre is the mean energy of the middle 80% of its filled states, over all its element's atoms, and its marks are the means around their 10% and 90% points. Its count includes its share of the bonds, so a formally empty shell has one too.", "Energies are from the Fermi level, and states are counted down to −12 eV, or −17 for La 5d, Ga 4s and Ga 4p. A shell may have gaps between its marks, so its centre is a mean and needn't be a level. Weight in a distant band can pull a mark far out, and the centre too.", "Densities of states are of both spins, and are converged to about 5%, except beside narrow peaks and in dips. Those at the Fermi level are averaged over about 0.1 eV, so beside a steep edge they take in its tail.", "The rest of the states lies in shells that aren't named, such as most elements' outer s, or in no orbital, as between the atoms. Most metals' empty p shells aren't projected on, so their neighbours' counts and shares take in part of that weight.", "The d shell of La is wide enough to take in part of the neighbours' states, so its weight in the filled states and at the Fermi level can be too high.", "The f shell of La is empty in the free atom, so its count is mixed in from other states, and its weight in the filled states and at the Fermi level depends much on the projection.", "The remaining notes are on the crystal's structure and ground state.", "r²SCAN can give a metal moments that are too large, or that the real one lacks, and can choose the wrong order."], "caution": "The crystal's structure or ground state is in some doubt; see the notes after the results.", "structure": {"cell": {"a": 5.509, "c": 4.028}, "sites": [["La", "1a", 0, 0, 0], ["Ru", "3g", 0.5, 0, 0.5], ["Ga", "2c", "1/3", "2/3", 0]], "relaxed_in": "r²SCAN", "starting_structure": "a calculated one from the Alexandria database"}, "values": {"filled_shells": {"La 5d": {"electrons_per_atom": 2.1, "centre_eV": -2.54, "lower_mark_eV": -6.6, "upper_mark_eV": -0.5}, "La 4f": {"electrons_per_atom": 0.2, "centre_eV": -1.62, "lower_mark_eV": -4.1, "upper_mark_eV": -0.3}, "Ru 4d": {"electrons_per_atom": 7.3, "centre_eV": -2.28, "lower_mark_eV": -4.5, "upper_mark_eV": -0.6}, "Ga 4s": {"electrons_per_atom": 1.1, "centre_eV": -7.06, "lower_mark_eV": -8.6, "upper_mark_eV": -3.1}, "Ga 4p": {"electrons_per_atom": 2.1, "centre_eV": -3.27, "lower_mark_eV": -7.3, "upper_mark_eV": -1.0}}, "states_at_the_fermi_level_per_eV_per_atom": 0.7, "mean_states_per_eV_per_atom_in_ranges_from_the_fermi_level": {"−1.5 to 0 eV": 0.96, "−0.3 to 0 eV": 0.67, "0 to 0.3 eV": 0.82, "0 to 1.5 eV": 0.63}, "shares_at_the_fermi_level_percent": {"Ru 4d": 66, "Ga 4p": 13, "La 5d": 11, "Ga 4s": 2, "La 4f": 2, "the rest": 6}, "states_at_the_fermi_level_per_eV_per_atom_of_its_element": {"La 5d": 0.47, "La 4f": 0.072, "Ru 4d": 0.93, "Ga 4s": 0.038, "Ga 4p": 0.27}}, "ground_state": {"method": "r²SCAN", "program": "our DFT code", "energy_above_hull_meV_per_atom": 59, "magnetic_order": "ferromagnetic"}, "notes_on_the_results": {"notes": ["Within 1.5 eV of the Fermi level the density of states, per eV and atom and averaged over about 0.1 eV, is highest (1.28) at −0.90 eV. Within 1.5 eV of the Fermi level it is lowest (0.32) at the upper end of that range.", "The remaining notes are on the crystal's structure and ground state.", "The ground state leaves out spin–orbit coupling, which is strong on Ru, and can change or remove the moments, and with them the order and any gap."]}, "run_times": {"this_property": ["Our DFT code, r²SCAN single point with density of states (6 atoms, 576 k-points, 3,136-point k-mesh for the density of states, spin-polarised): 18 s on 16 vCPUs (AMD EPYC)."]}}